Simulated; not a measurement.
{"formula": "Pt6Cu5", "space_group": "P1", "property": "Bader charges", "method": {"name": "r²SCAN, with Bader's analysis of the density", "program": "our DFT code", "known_error": "In our tests on over 100 crystals, our DFT code's and VASP's mean charges of an element differed by 0.01 e in the median, and by about 0.3 e at most, in perchlorates, where our DFT code's match a calculation with all the electrons."}, "notes": ["Sites are numbered by element in the order of the structure's list, and are given only where an element's atoms differ by 0.05 e or more.", "A Bader charge is not an oxidation state: in a salt it's usually smaller, and in an alloy it also counts how the atoms share the space.", "Our own script averages the atoms' charges, and gives any maximum of the density on a bond between two like atoms of a non-metal or metalloid to those atoms.", "Electrons between the atoms, as in an electride, count as an atom's unless the density has a maximum there.", "The values leave out spin–orbit coupling."], "structure": {"cell": {"a": 4.68, "b": 5.99, "c": 6.001, "alpha": 107.31, "beta": 104.99, "gamma": 97.41}, "sites": [["Pt", "1a", 0, 0, 0], ["Pt", "1a", 0.0843, 0.7954, 0.3612], ["Pt", "1a", 0.1761, 0.6105, 0.7334], ["Pt", "1a", 0.3632, 0.2575, 0.4631], ["Pt", "1a", 0.5455, 0.8969, 0.1826], ["Pt", "1a", 0.6341, 0.7097, 0.55], ["Cu", "1a", 0.2731, 0.436, 0.0898], ["Cu", "1a", 0.4564, 0.0853, 0.826], ["Cu", "1a", 0.7248, 0.5207, 0.9138], ["Cu", "1a", 0.8108, 0.3481, 0.2701], ["Cu", "1a", 0.9049, 0.1694, 0.6433]], "relaxed_in": "r²SCAN", "starting_structure": "a calculated one from the Alexandria database"}, "values": {"mean_charges_e": {"Pt": -0.27, "Cu": 0.33}, "charges_of_unlike_sites_e": {"Pt1": -0.32, "Pt2": -0.24, "Pt3": -0.3, "Pt4": -0.32, "Pt5": -0.24, "Pt6": -0.22}, "mean_basin_volumes_Å3": {"Pt": 16.3, "Cu": 10.7}}, "ground_state": {"method": "r²SCAN", "program": "our DFT code", "energy_above_hull_meV_per_atom": 46, "magnetic_order": "none"}, "run_times": {"this_property": ["Our DFT code, r²SCAN single point with Bader charges (11 atoms, 616 k-points): 63 s on 16 vCPUs (AMD EPYC)."]}}